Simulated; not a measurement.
{"formula": "C6H4N2O4", "space_group": "P2_1/c", "property": "relaxed structure and formation energy", "method": {"name": "r²SCAN+rVV10", "program": "dft", "known_error": "On molecular and organic crystals with hydrogen in our tests, none with a Hubbard U, it put 14 formation energies 0.1 eV per atom below their measured enthalpies, and made volumes 5% too small, on average. Its competing phases and elements may have used any of our builds. Put on one zero, their energies agreed within 0.13 meV per atom in nine of ten, but about one magnetic run in fifty ended in another state."}, "notes": ["A learned potential took the relaxation's first steps, and DFT finished it. No distortion of lower symmetry was looked for, except any that an order of spins or orbitals brings, so the crystal may be unstable against one.", "The hull is built from a list of measured and predicted phases of these elements, in the same method. Most of those were relaxed by a learned potential and then loosely by DFT, which in a few left the potential's cell as it was.", "The formation energy leaves out zero-point energy, which matters with so much hydrogen.", "The cohesive energy is relative to free atoms, and not to free molecules.", "An organic compound can lie far above the hull and still keep, since its bonds change only over high barriers.", "The groups are judged by their atoms' distances, and leave out bonds to metals.", "A label such as C1 counts that element's sites, in the structure's order.", "The formation energy is relative to graphite, H₂ molecules, O₂ molecules and N₂ molecules.", "Our list of phases has no other structure of this formula, so none was compared.", "In a crystal of molecules, the gap in r²SCAN+rVV10 was typically 35 to 45% narrower than by G₀W₀ in our tests."], "values": {"formation_energy_eV_per_atom": -0.101, "energy_above_hull_meV_per_atom": 597, "cohesive_energy_eV_per_atom": 4.89, "band_gap_eV": 2.68, "gap_is_direct": false, "least_direct_gap_eV": 2.69, "density_g_per_cm3": 1.76, "volume_Å3_per_atom": 9.94, "magnetic_order": "none", "covalent_groups_of_non_metals_per_formula_unit": {"C6H4N2O4": 1}, "dimensions_of_bonding": 0, "is_polar": false, "nearest_neighbours_Å": {"C–H": 1.08, "O–N": 1.22, "C–C": 1.38}, "neighbours": {"C1": "2 C at 1.39 Å and 1 N at 1.46 Å", "C2 and C3": "1 H at 1.08 Å and 2 C at 1.38 to 1.39 Å (C–C–C 118°)", "H1 and H2": "1 C at 1.08 Å", "O1 and O2": "1 N at 1.22 to 1.23 Å", "N": "2 O at 1.22 and 1.23 Å (124° apart) and 1 C at 1.46 Å"}, "lowest_mixture_of_other_formulas": [{"formula": "C3H3O3N3", "space_group": "C2/c", "share_of_atoms": 0.375, "formation_energy_eV_per_atom": -0.711, "structure_is_from": "the Materials Project"}, {"formula": "NH4HCO3", "space_group": "Pccn", "share_of_atoms": 0.312, "formation_energy_eV_per_atom": -0.965, "structure_is_from": "the Materials Project"}, {"formula": "C", "share_of_atoms": 0.219}, {"formula": "CO2", "space_group": "Pa-3", "share_of_atoms": 0.094, "formation_energy_eV_per_atom": -1.384, "structure_is_from": "the Materials Project"}], "energy_above_that_mixture_meV_per_atom": 597}, "measured": ["Measured at an unlisted temperature: a = 5.668 Å, b = 5.381 Å, c = 12.135 Å and β = 115.71° (Tonogaki et al., Acta Crystallographica B, 1993; COD 2101058). The relaxed volume is 4.6% smaller. In the measured cell, the relaxed fractional coordinates put every atom but H within 0.08 Å of its measured place, and every H within 0.21 Å. A measured place of H is often rough, above all where it was found with X-rays, which hardly see H and put it too near the atom that it is bonded to.", "Measured: formation enthalpy -38.01 kJ/mol, or -0.02462 eV/atom (combustion calorimetry).", "Measured: formation enthalpy -38.01 kJ/mol (combustion calorimetry).", "Measured: volume 10.42 Å³/atom (diffraction).", "Measured: volume 10.37 Å³/atom (90 K, diffraction)."], "structure": {"cell": {"a": 5.616, "b": 5.323, "c": 11.836, "beta": 115.97}, "sites": [["C", "4e", 0.0237, 0.1928, 0.4314], ["C", "4e", 0.2256, 0.589, 0.1038], ["C", "4e", 0.2499, 0.109, 0.5337], ["H", "4e", 0.3951, 0.6599, 0.1845], ["H", "4e", 0.4388, 0.1989, 0.5583], ["O", "4e", 0.1539, 0.5037, 0.7225], ["O", "4e", 0.2727, 0.0317, 0.8766], ["N", "4e", 0.0496, 0.0994, 0.8564]], "relaxed_in": "r²SCAN+rVV10", "before_relaxation": {"source": "a measured one from the Crystallography Open Database", "space_group": "P2_1/c", "cell": {"a": 5.668, "b": 5.381, "c": 12.135, "beta": 115.71}, "sites": [["C", "4e", 0.0212, 0.1893, 0.4314], ["C", "4e", 0.2233, 0.5811, 0.1032], ["C", "4e", 0.2448, 0.1135, 0.5326], ["H", "4e", 0.3692, 0.634, 0.1725], ["H", "4e", 0.4128, 0.1934, 0.5542], ["O", "4e", 0.1574, 0.5164, 0.7221], ["O", "4e", 0.2662, 0.0359, 0.8767], ["N", "4e", 0.0449, 0.1057, 0.8566]]}}, "notes_on_the_results": {"notes": ["The strongest bonds, judged by their lengths, form separate C₆H₄O₄N₂ groups, and the shortest contact between those is H–O at 2.29 Å. Between atoms other than H it is O–N at 2.88 Å.", "The relaxed crystal is itself among the listed phases, and the Materials Project or the COD lists a sample in its space group.", "No moments survive from a start with parallel spins.", "The band gap is indirect, from a point near k = (0.5, 0.33, 0) to the zone-boundary point k = (0.5, 0.5, −0.5). The least direct gap lies at the zone-boundary point k = (0.5, 0.5, −0.5). Here k is in the reciprocal axes of the conventional cell."]}, "run_times": {"relaxation_and_ground_state": ["The learned potential PET-MAD, first guess at the structure, which DFT may not use (32 atoms): 17 s on 4 vCPUs (AMD EPYC).", "r²SCAN+rVV10 single point (32 atoms, 24 k-points, spin-polarised): 9 s on 16 vCPUs (AMD EPYC).", "r²SCAN+rVV10 relaxation, 2 runs (32 atoms): 14 s (147 k-points, 2 steps) and 17 s (24 k-points, 14 steps) on 16 vCPUs (AMD EPYC).", "r²SCAN+rVV10 single point with band energies, 4 runs (32 atoms, 36 k-points): from 6 s (bands at 33 k-points) to 12 s (bands at 74 k-points) on 16 vCPUs, summing to 34 s.", "Together these used 21 vCPU-minutes."]}}